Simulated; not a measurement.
{"formula": "Tl2U3NpO12", "space_group": "R-3m", "property": "electric field gradients and quadrupole couplings", "method": {"name": "r²SCAN+U (U = 1 eV on uranium and 1 eV on Np)", "program": "dft", "known_error": "In our tests on 74 crystals, none a known magnet or with a U, 83 quadrupole couplings lay typically 10% from the measured ones, but small ones can be far off, and in four salts with nearly degenerate d orbitals Fe's Mössbauer splittings were mostly 1.6 to 3 times too large."}, "notes": ["The gradients are for atoms at rest. Vzz is the tensor's principal value of largest size. A coupling is the size of eQVzz/h, for the isotope's tabulated quadrupole moment Q (Stone, IAEA, INDC(NDS)-0833, 2021). A site's number counts its element's sites in the structure's order.", "Spin–orbit coupling is left out, which can move the gradients at and beside Tl, U and Np. In our tests it moved some heavy elements' by next to nothing, and Bi's in Bi₂Se₃ by over half.", "We haven't compared a gradient at Tl with measurement, so the known error doesn't cover it.", "The gradients are those of the magnetic state, whose order, uneven filling of the orbitals or slight distortion can give a site a gradient or an asymmetry that the structure's symmetry forbids. Where it makes a site's atoms differ, the largest is given. An NQR line leaves out the hyperfine field of that order, which would split it.", "The remaining notes are on the crystal's structure and ground state.", "The ground state's moments on neptunium are the spins alone, without the orbital moments that spin–orbit coupling brings. The real moments on neptunium, and their order, may be quite different, or they may vanish.", "In our tests on UO₂, CeO₂ and CeF₃, the gap in r²SCAN+U was about 1 to 3 eV too narrow (against the measured gaps in Chen and Kaltsoyannis, J. Phys. Chem. C 126, 11426, 2022; Lukens et al., Chemical Science, 2023; and Itoh et al., Journal of Luminescence, 2009).", "With spin–orbit coupling a gap in r²SCAN+U is usually too narrow, so it needn't be nearer the real one than the gap without.", "r²SCAN+U can choose the wrong magnetic order, or give one to a crystal that really has none."], "caution": "The crystal's structure or ground state is in some doubt; see the notes after the results.", "structure": {"cell": {"a": 8.045, "c": 19.369}, "sites": [["Tl", "6c", 0, 0, 0.3173], ["U", "9d", 0.5, 0, 0.5], ["Np", "3a", 0, 0, 0], ["O", "18h", 0.1188, 0.8812, 0.1896], ["O", "18h", 0.1317, 0.8683, 0.934]], "relaxed_in": "r²SCAN+U (U = 1 eV on uranium and 1 eV on Np)", "starting_structure": "a calculated one from the Alexandria database"}, "values": {"sites": {"Tl": {"Vzz_1e21_V_per_m2": -4.93, "asymmetry": 0.0}, "U": {"Vzz_1e21_V_per_m2": null}, "Np": {"Vzz_1e21_V_per_m2": null}, "O1": {"Vzz_1e21_V_per_m2": 2.37, "asymmetry": 0.16, "Vzz_axis": "at right angles to c", "isotope": "17O", "quadrupole_coupling_size_MHz": 1.47, "highest_NQR_line_MHz": 0.439}, "O2": {"Vzz_1e21_V_per_m2": 2.17, "asymmetry": 0.77, "Vzz_axis": "towards a neighbouring U", "isotope": "17O", "quadrupole_coupling_size_MHz": 1.34, "highest_NQR_line_MHz": 0.369}}}, "ground_state": {"method": "r²SCAN+U", "program": "dft", "energy_above_hull_meV_per_atom": 65, "magnetic_order": "ferromagnetic", "kind_of_order_is_decided_in_this_method": false}, "notes_on_the_results": {"notes": ["In 10²¹ V/m², Vzz comes out as −24.8 (asymmetry 0.23) at U and +2.87 (asymmetry 0.00) at Np. That isn't given as a value, since the f shell may be partly filled, and this calculation can't be relied on for which of its orbitals are filled.", "By Löwdin's projections, O1's p orbital along the axis of Vzz holds 1.50 electrons, and the two across it 1.61 each on average; O2's p orbital along the axis of Vzz holds 1.50 electrons, and the two across it 1.61 each on average. These counts move charge from anions to cations, so they compare only between sites with like neighbours, and to about 0.03 electron. In our tests an imbalance of under 0.2 electron followed the gradient poorly.", "The remaining notes are on the crystal's structure and ground state.", "The magnetic order is undecided, since the lowest states are too close to rank with confidence. The spins lie 8.0 Å or more apart and hardly couple, so they would be paramagnetic at all but the lowest temperatures.", "The electrons with a U may settle in several states, and this is the lowest that a search found in this cell."]}, "run_times": {"this_property": ["r²SCAN+U single point with electric field gradients (18 atoms, 128 k-points, spin-polarised): 41 s on 16 vCPUs (Intel Xeon).", "r²SCAN+U single point (18 atoms, 128 k-points, spin-polarised): 40 s on 16 vCPUs (Intel Xeon).", "Together these used 22 vCPU-minutes."]}}